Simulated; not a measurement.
{"formula": "LaBi3Se6", "space_group": "P2_1/m", "property": "point defect", "of": {"defect": "F on Se's site", "site": ["Se", "2e", 0.9669, 0.25, 0.1111]}, "method": {"name": "HSE06 supercell at one k-point, with the atoms held where r²SCAN+rVV10 left them after a search in PBEsol, and corrected for its size", "program": "VASP 6.6.1, with our DFT code for the band gap and the permittivities, and pydefect 0.10.1 for the correction"}, "notes": ["Only the nearest neighbours are listed, so longer bonds may be left out.", "The remaining notes are on the crystal's structure and ground state.", "Without spin–orbit coupling, the gap in r²SCAN+rVV10 of a compound of Pb, Bi or Po can be far wider than the real one, as it is in PbTe and Bi₂Te₃.", "With spin–orbit coupling a gap in r²SCAN+rVV10 is usually too narrow, so it needn't be nearer the real one than the gap without."], "caution": "Some of these results are doubtful; see the notes after them.", "structure": {"cell": {"a": 12.213, "b": 4.164, "c": 12.117, "beta": 108.36}, "sites": [["La", "2e", 0.1918, 0.25, 0.0419], ["Bi", "2e", 0.3385, 0.25, 0.4434], ["Bi", "2e", 0.5978, 0.25, 0.1505], ["Bi", "2e", 0.9711, 0.25, 0.6905], ["Se", "2e", 0.1193, 0.25, 0.4758], ["Se", "2e", 0.2439, 0.25, 0.8015], ["Se", "2e", 0.5723, 0.25, 0.3958], ["Se", "2e", 0.6065, 0.25, 0.9229], ["Se", "2e", 0.7701, 0.25, 0.7508], ["Se", "2e", 0.9669, 0.25, 0.1111]], "relaxed_in": "r²SCAN+rVV10", "starting_structure": "a calculated one from the Alexandria database"}, "values": {"host_band_gap_eV": 1.57, "stable_charges": null, "transition_levels": [{"charges": "+1/-1", "above_valence_band_eV": null, "below_conduction_band_eV": null}]}, "ground_state": {"method": "r²SCAN+rVV10", "program": "our DFT code", "energy_above_hull_meV_per_atom": 3, "magnetic_order": "none"}, "notes_on_the_results": {"notes": ["Charges from +1 to −1 were calculated, in a supercell of 60 atoms whose images lie 12.1 Å apart. There, at one mean-value k-point, away from Γ, VASP relaxed 13 defect structures with PBEsol, and then, with r²SCAN+rVV10, the best at each charge that the defect held. A relaxation stops, often at its first step in the second functional, once it is predicted to gain under 4 meV more in the first or 8 meV in the second, and that gain is counted. One that runs out of steps may have up to 50 meV left. The size correction (after Kumagai and Oba) uses a static permittivity of 24 to 43 by axis. Of three sites it is on the one that is lowest at a charge of +1, by 0.44 and 0.88 eV in PBEsol. Its other charges were started only there, and on another site its levels may differ. Of the six sites that Se has, only three were calculated.", "VASP then ran HSE06 on two of the defect's structures and on the perfect cell, with the atoms held. Those are the states that were stable in r²SCAN or might become so, and the hybrid hasn't tested any other charge. The valence-band top is the perfect cell's highest level, moved by r²SCAN's step from its k-point to the true top, and the gap of 1.6 eV is HSE06's by our DFT code. These values leave out spin–orbit coupling, which narrows the ground state's gap by 0.72 eV.", "As the Fermi level rises through the gap, the defect's charge seems to go from +1 to −1. (+1/−1) isn't settled: at a charge of 0, the search for a trapped electron found only one that has at most a quarter of its orbital on any one atom, and whose depth this method can't give. Whatever that state's energy, the charges +1 and −1 cross 1.36 eV above the valence-band top and 0.21 eV below the conduction-band bottom, so the donor level is at least that deep. The charge of −1 may not be stable at all, since the state at a charge of 0 may lie lower.", "Counting from the valence-band top, the study from r²SCAN+rVV10's energies, in the same gap, has (+1/−1) unsettled at 1.28 eV.", "At a charge of +1, it has 2 La at 2.34 Å and 2 Se at 3.52 Å, where Se had 3 La at 3.04 to 3.11 Å, 2 Bi at 3.09 Å and 2 Se at 3.69 Å (of which 1 La is now 3.89 Å away and 2 Bi are now 3.93 Å away), and lies 1.0 Å off the site. At a charge of −1, it has 2 La at 2.32 Å and 2 Se at 3.49 Å, where Se had 3 La at 3.04 to 3.11 Å, 2 Bi at 3.09 Å and 2 Se at 3.69 Å (of which 1 La is now 3.90 Å away and 2 Bi are now 3.58 Å away), and lies 1.2 Å off the site.", "At a charge of −1 the extra electrons spread widely from each of the search's usual starting structures that settled in PBEsol, whose conduction band lies too low. So four distorted starting structures were relaxed again at a k-point where that band lies 0.31 eV higher. The lowest structure that kept those electrons localised was relaxed in r²SCAN+rVV10 at the usual k-point, and kept them there too.", "The remaining notes are on the crystal's structure and ground state.", "The ground state's band edges weren't searched for again with spin–orbit coupling, so its gap with that may be too wide."], "on_the_method": {"known_error": "Twenty donors' levels were 0.13 eV from measured ones on average, but the eight deeper than 0.1 eV were 0.3 off and the worst 1.2."}}, "run_times": {"this_property": ["Our DFT code, r²SCAN single point (20 atoms, 18 k-points): 16 s on 4 vCPUs (AMD EPYC).", "Our DFT code, r²SCAN single point (20 atoms, 81 k-points): 19 s on 16 vCPUs (Intel Xeon).", "Our DFT code, r²SCAN single point with band energies, 2 runs (20 atoms, 18 k-points): 16 s (bands at 34 k-points) and 33 s (bands at 67 k-points) on 16 vCPUs (AMD EPYC).", "Our DFT code, r²SCAN single point with band energies, 2 runs (20 atoms): 26 s (18 k-points, bands at 11 k-points) and 33 s (36 k-points, bands at 4 k-points) on 4 vCPUs (AMD EPYC).", "Our DFT code, HSE06 single point with band energies (20 atoms, 36 k-points, bands at 4 k-points): 94 min on 32 vCPUs (AMD EPYC).", "Our DFT code, r²SCAN DFPT Γ-point phonons, permittivity and Born charges with their ground state (20 atoms, 48 k-points, further k-points of its own for the field's response): 6.4 min on 16 vCPUs (AMD EPYC).", "pydefect, finite-size charge corrections, 18 runs: 2 to 4 s each on 4 vCPUs (AMD EPYC), summing to 41 s.", "Its runs, timed or not, include those on the perfect crystal, and the semilocal search for the defect's structures."]}}